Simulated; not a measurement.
{"formula": "Co2BeGe", "space_group": "Fm-3m", "property": "magnetic ground state among collinear orders", "method": {"name": "r²SCAN", "program": "dft", "known_error": "On metals of V to Ni other than oxides and halides in our tests, it told rightly whether a magnet has a net moment or is an antiferromagnet in 82 of 96, made strong magnets' net moments 14% too large on average, and gave moments to 13 of 22 that have no magnetic order. Its competing phases and elements may have used any of our builds. Put on one zero, their energies agreed within 0.13 meV per atom in nine of ten, but about one magnetic run in fifty ended in another state."}, "notes": ["The moments are spins alone, and a site's is that within a sphere whose radius is about 0.4 of its atom's shortest bond.", "Plain r²SCAN's moments in the antiferromagnetic metals that we tested were about right where the measured ones are large, but 1 to 2 μB too high where those are about 2 μB or less. Plain r²SCAN also gives moments, small or large, to many metals that have no magnetic order."], "caution": "Some of these results are doubtful; see the notes after them.", "values": {"magnetic_order": "antiferromagnetic", "kind_of_order_is_decided_in_this_method": true, "net_moment_μB_per_formula_unit": 0.0, "site_moments_μB": {"Co": [0.55, -0.55]}, "list_of_orders": [{"order": "the ground state's order (spins opposed in 1/3 of the Co–Co pairs at 2.72 Å)", "energy_meV_per_magnetic_atom": -22}, {"order": "spins opposed in 2/3 of the Co–Co pairs at 2.72 Å", "energy_meV_per_magnetic_atom": -15.7}, {"order": "parallel spins (0.3 μB on Co)", "energy_meV_per_magnetic_atom": 0}, {"order": "no moments", "energy_meV_per_magnetic_atom": 3.1}]}, "structure": {"cell": {"a": 5.453}, "sites": [["Co", "8c", 0.25, 0.25, 0.25], ["Be", "4a", 0, 0, 0], ["Ge", "4b", 0.5, 0.5, 0.5]], "relaxed_in": "r²SCAN", "starting_structure": "a calculated one from the Materials Project"}, "ground_state": {"method": "r²SCAN", "program": "dft", "energy_above_hull_meV_per_atom": 0}, "notes_on_the_results": {"notes": ["By their coarse meshes of k-points, the list's energies can be several meV off.", "Spins are opposed in 1/3 of the Co–Co pairs at 2.73 Å and in 2/3 at 3.86 Å. The spins form alternating (100) layers, 2.7 Å apart.", "This is the lowest state found from seven collinear starts. The list's distances and energies, per Co, are from rougher runs with fewer k-points, on the structure relaxed from parallel spins. With the two compared states relaxed and with the full k-points, this state lies 27 meV per Co below parallel spins.", "In its magnetic order, a distortion strains the crystal by up to 1.3%, which is averaged out in the structure that is given."]}}